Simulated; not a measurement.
{"formula": "KAgIrF6", "space_group": "P312", "property": "orbital make-up of the electronic states", "method": {"name": "r²SCAN, with Löwdin's projections of the states", "program": "our DFT code", "known_error": "In our tests on 61 crystals, our DFT code and VASP agreed within 0.05 eV on a centre and 1 point on a share nine times in ten, but another choice of orbitals often changes a share by 10 to 60% of itself, and typically moves a centre by 0.1 eV, or by 0.3 for an early metal's d and 0.7 for a metal's p."}, "notes": ["Our DFT code projects the states on free atoms' orbitals, made orthogonal by Löwdin's method, and our own script averages over energy, so counts and shares are approximate.", "A shell's centre is the mean energy of the middle 80% of its filled states, over all its element's atoms, and its marks are the means around their 10% and 90% points. Its count includes its share of the bonds, so a formally empty shell has one too.", "What a shell has below the lowest energy that is counted, as in the 2s bands of N, O and F, is left out, so its count can be short.", "Energies are from the valence-band top, and states are counted down to −12 eV, or −17 for K 3p. A shell may have gaps between its marks, so its centre is a mean and needn't be a level. Weight in a distant band can pull a mark far out, and the centre too.", "The shares of the highest filled and the lowest empty state are means over any states that are degenerate with them. Those within 0.3 eV can differ, since a flatter band nearby can outweigh that state.", "The rest of the states lies in shells that aren't named, such as most elements' outer s, or in no orbital, as between the atoms. Most metals' empty p shells aren't projected on, so their neighbours' counts and shares take in part of that weight.", "These states are calculated without spin–orbit coupling, which would split Ir 5d.", "The remaining notes are on the crystal's structure and ground state.", "The magnetic orders were compared without spin–orbit coupling, which is strong on Ir, and can change which is lowest.", "r²SCAN can choose the wrong magnetic order, or give one to a crystal that really has none."], "caution": "The crystal's structure or ground state is in some doubt; see the notes after the results.", "values": {"filled_shells": {"K 3p": {"electrons_per_atom": 6.0, "centre_eV": -11.97, "lower_mark_eV": -12.0, "upper_mark_eV": -11.9}, "Ag 4d": {"electrons_per_atom": 9.9, "centre_eV": -1.22, "lower_mark_eV": -2.6, "upper_mark_eV": -0.7}, "Ir 5d": {"electrons_per_atom": 6.4, "centre_eV": -3.3, "lower_mark_eV": -7.0, "upper_mark_eV": -0.1}, "F 2p": {"electrons_per_atom": 5.6, "centre_eV": -4.66, "lower_mark_eV": -6.7, "upper_mark_eV": -2.7}}, "shares_within_0.3_eV_of_the_valence_band_top_percent": {"Ir 5d": 57, "F 2p": 31, "Ag 4d": 10, "the rest": 2}, "shares_within_0.3_eV_of_the_conduction_band_bottom_percent": {"Ir 5d": 71, "F 2p": 25, "Ag 4d": 2, "the rest": 2}, "shares_of_the_highest_filled_state_percent": {"Ir 5d": 55, "F 2p": 32, "Ag 4d": 12, "the rest": 1}, "shares_of_the_lowest_empty_state_percent": {"Ir 5d": 72, "F 2p": 22, "Ag 4d": 1, "the rest": 5}}, "structure": {"cell": {"a": 5.986, "c": 5.115}, "sites": [["K", "1a", 0, 0, 0], ["Ag", "1d", "1/3", "2/3", 0.5], ["Ir", "1f", "2/3", "1/3", 0.5], ["F", "6l", 0.3968, 0.061, 0.7107]], "relaxed_in": "r²SCAN", "starting_structure": "a calculated one from the Alexandria database"}, "ground_state": {"method": "r²SCAN", "program": "our DFT code", "energy_above_hull_meV_per_atom": 24, "magnetic_order": "antiferromagnetic", "kind_of_order_is_decided_in_this_method": false}, "notes_on_the_results": {"notes": ["The highest energy at which K 3p holds most of the states is −11.95 eV, and the next band begins 4.85 eV above that.", "The remaining notes are on the crystal's structure and ground state.", "The magnetic order is undecided, since the lowest states are too close to rank with confidence.", "Without a U, the gap in r²SCAN of a compound with moments on an open d shell can be several times too narrow.", "Spin–orbit coupling takes the ground state's largest spin moment from 0.51 to 0.28 μB."]}, "run_times": {"this_property": ["Our DFT code, r²SCAN single point with density of states, 2 runs (18 atoms, 726-point k-mesh for the density of states, spin-polarised): 1.8 min (256 k-points) and 1.9 min (108 k-points) on 16 vCPUs (Intel Xeon)."]}}